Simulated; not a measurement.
{"material": "NiSi on GaN(10-10)", "family": "contacts to nitride semiconductors", "design": {"semiconductor": "GaN", "face": "(10-10)", "contact": "NiSi"}, "name": "NiSi on GaN(10-10)", "semiconductor": "GaN", "semiconductor_face": "(10-10)", "contact": "NiSi", "contact_structure": "MnP type", "contact_space_group": "Pnma", "spin": "none, so any magnetic order is left out", "terminating_element": null, "segregated_element": null, "method": "Periodic cells of alternating semiconductor and contact, each with two interfaces and its own orientation of the contact, which takes the strain. The learned potential PET-MAD chose each cell's endings and arrangement. Our DFT code then relaxed all but the semiconductor's middle in r²SCAN (PAW, 480 eV). A barrier joins r²SCAN's Fermi level to the bulk's HSE06 band edges through the electrostatic potential in that middle, with spin–orbit coupling in the valence edge. It and the interface energy are means of the cell's two interfaces. The interface energy is against the bulk semiconductor and the strained contact, whose strain energy is the learned potential's, at the chemical potentials given, and against the pure element for any added atoms. A relaxation has settled once its forces are under 0.12 eV/Å and the next step promises under 0.03 eV, or once they are under 0.35 eV/Å and two steps have gained under 0.03 eV.", "check_against_measurements": {"summary": "This method failed its comparison with measurements on such contacts. Against published electron barriers of 13 contacts on GaN and AlN, it was 1.16 eV off (root mean square), though studies of n-type and p-type layers differ by more than that among themselves. Within one study, the difference between two contacts was 1.00 eV off, which is worse than the 0.42 eV of predicting none. AlGaN₂, BN, most compounds and interface energies are unchecked. That comparison came before the search was made to favour stoichiometric faces, and a rerun of most of its cases was still worse than predicting none. The calculated gaps of GaN and AlN are 3.15 and 5.61 eV, against a measured 3.43 (Liu et al., MRS Proceedings) and 6.02 (Physical Review B 82, 075208, 2010). So these values are this method's, and aren't known to be a real contact's.", "properties": {}}, "notes": ["with one cell, the barrier is that of the arrangement found, and another search could give a different one", "every interface is clean and at 0 K; the search lets the outer 3 to 4 Å of each crystal mix, which for a reactive metal can take up most or all of the contact, as that may be only 11 Å thick", "the search is short and can miss the lowest arrangement, and the barriers have no image lowering or band bending", "the k-mesh is shifted to leave out the zone's centre, so states at a band's very edge aren't sampled; a negative barrier means that the Fermi level lies in the band, and its size is rough", "VASP supplied the band edges' small steps from the k-mesh to the true extrema, and the spin–orbit shift"], "caution": "Some of these results are doubtful; see the notes after them.", "electron_barrier_eV": 0.15, "hole_barrier_eV": 3.0, "hse06_band_gap_eV": 3.15, "interface_energy_J_per_m2": 0.67, "values_are": "means over the cells", "cells_without_a_result": 0, "barrier_standard_error_eV": 0.49, "barrier_standard_error_is": "from the difference between a cell's two interfaces", "chemical_potentials_against_the_elements_eV": {"Ga": -0.65, "N": -0.65, "Ni": -0.48, "Si": -0.48}, "cells": [{"contact_face": "(001)", "contact_strains_percent": [1.7, -4.8], "area_angstrom2": 33.1, "formula": "Ga31N33Ni20Si21", "electron_barrier_eV": 0.15, "hole_barrier_eV": 3.0, "interface_energy_J_per_m2": 0.67, "rough_electron_barriers_at_the_semiconductors_upper_and_lower_faces_from_the_field_in_its_middle_eV": [0.64, -0.34], "k_mesh": [6, 6, 1], "largest_force_eV_per_angstrom": 0.077, "relaxation_settled": true, "thickest_mixed_layer_angstrom": 1.5, "contact_atoms": 41, "contact_atoms_over_3.6_angstrom_from_the_semiconductors": 24, "structure_from_the_learned_potential": {"lattice_angstrom": [[3.188, 5.194, 0.0], [-3.188, 5.194, 0.0], [-0.005, 5.148, 37.015]], "species": ["Si", "Si", "Ni", "Ni", "Ni", "Ni", "Si", "Si", "N", "Ga", "N", "N", "Si", "N", "N", "Ga", "Ga", "N", "N", "Ga", "Ga", "N", "N", "Ga", "Ga", "Ga", "N", "Ga", "N", "Ga", "N", "Ga", "N", "Ga", "N", "Ga", "N", "Ga", "N", "Ga", "N", "Ga", "N", "Ga", "N", "Ga", "N", "Ga", "N", "Ga", "N", "Ga", "N", "Ga", "N", "Ga", "N", "Ga", "Ga", "N", "N", "N", "N", "Ga", "Ga", "Ga", "Ga", "N", "N", "N", "N", "Ga", "Ga", "Si", "Si", "Ni", "Ni", "Ni", "Ni", "Si", "Si", "Si", "Si", "Ni", "Ni", "Ni", "Ni", "Si", "Si", "Si", "Si", "Ni", "Ni", "Ni", "Ni", "Si", "Si", "Si", "Si", "Ni", "Ni", "Ni", "Ni", "Si", "Si"], "cartesian_positions_angstrom": [[1.59, 4.974, -13.935], [-1.6, 4.95, -13.67], [0.076, 3.354, -13.234], [-0.084, 8.548, -13.235], [-0.226, 0.787, -12.522], [0.214, 5.978, -12.524], [-1.597, 2.682, -11.852], [-1.596, 7.749, -11.763], [-1.594, 6.019, -11.515], [1.593, 5.295, -10.392], [1.592, 3.291, -10.147], [-1.595, 3.412, -10.122], [-1.594, 5.248, -9.996], [0.088, 0.607, -9.206], [-0.087, 5.802, -9.208], [0.024, 2.619, -9.185], [-0.026, 7.814, -9.185], [-0.001, 3.226, -7.372], [-0.0, 8.42, -7.371], [-0.002, 10.377, -7.332], [0.002, 5.182, -7.332], [1.594, 5.831, -6.458], [-1.594, 5.824, -6.438], [1.594, 7.786, -6.428], [-1.594, 7.778, -6.423], [1.594, 5.195, -4.585], [1.594, 3.24, -4.614], [-1.594, 5.192, -4.58], [-1.595, 3.236, -4.614], [0.0, 2.599, -3.682], [0.0, 0.642, -3.682], [0.0, 7.792, -3.682], [0.0, 5.836, -3.682], [0.0, 0.002, -1.841], [0.0, 8.433, -1.841], [0.0, 5.196, -1.841], [0.0, 3.239, -1.841], [1.594, 2.599, -0.92], [-1.594, 5.836, -0.92], [-1.594, 2.599, -0.92], [1.594, 5.836, -0.92], [-1.594, 5.196, 0.92], [-1.594, 3.239, 0.92], [1.594, 5.196, 0.92], [1.594, 3.239, 0.92], [0.0, 7.792, 1.841], [0.0, 5.836, 1.841], [0.0, 2.599, 1.841], [0.0, 0.642, 1.841], [0.0, 5.196, 3.682], [0.0, 3.239, 3.682], [0.0, 0.002, 3.682], [0.0, 8.433, 3.682], [-1.594, 2.601, 4.594], [1.594, 5.839, 4.603], [1.595, 2.601, 4.594], [-1.595, 5.838, 4.604], [-1.594, 5.195, 6.427], [1.595, 5.195, 6.425], [-1.593, 3.241, 6.445], [1.595, 3.24, 6.444], [0.001, 5.842, 7.355], [-0.001, 0.648, 7.356], [0.002, 2.602, 7.354], [0.001, 7.796, 7.355], [0.002, 5.2, 9.164], [-0.002, 10.394, 9.164], [-0.002, 8.434, 9.203], [0.005, 3.24, 9.202], [-1.595, 5.848, 10.132], [1.594, 5.864, 10.135], [-1.592, 2.677, 10.234], [1.596, 2.666, 10.244], [-1.598, 5.079, 11.734], [1.59, 5.135, 11.753], [0.035, 3.42, 12.363], [-0.054, 8.614, 12.364], [0.018, 0.727, 13.153], [-0.03, 5.921, 13.152], [1.587, 7.525, 13.63], [-1.602, 7.535, 13.687], [-0.009, 4.222, 14.587], [-0.005, 9.416, 14.587], [-1.601, 5.86, 15.266], [1.587, 5.871, 15.254], [-1.6, 3.247, 15.913], [1.588, 3.255, 15.923], [-0.007, 1.632, 16.589], [-0.006, 6.826, 16.589], [-1.602, 4.932, 17.428], [1.586, 4.945, 17.435], [-0.007, 3.316, 18.107], [-0.011, 8.51, 18.107], [0.003, 0.717, 18.78], [-0.02, 5.911, 18.78], [1.586, 7.519, 19.447], [-1.602, 7.548, 19.461], [0.002, 4.227, 20.3], [-0.018, 9.422, 20.301], [-1.602, 5.85, 20.95], [1.584, 5.844, 20.981], [-1.602, 3.228, 21.608], [1.586, 3.28, 21.664], [-0.018, 1.62, 22.321], [0.001, 6.814, 22.322]]}, "structure_relaxed_in_r2scan": {"lattice_angstrom": [[3.188, 5.194, 0.0], [-3.188, 5.194, 0.0], [-0.005, 5.132, 36.982]], "species": ["Si", "Si", "Ni", "Ni", "Ni", "Ni", "Si", "Si", "N", "Ga", "N", "N", "Si", "N", "N", "Ga", "Ga", "N", "N", "Ga", "Ga", "N", "N", "Ga", "Ga", "Ga", "N", "Ga", "N", "Ga", "N", "Ga", "N", "Ga", "N", "Ga", "N", "Ga", "N", "Ga", "N", "Ga", "N", "Ga", "N", "Ga", "N", "Ga", "N", "Ga", "N", "Ga", "N", "Ga", "N", "Ga", "N", "Ga", "Ga", "N", "N", "N", "N", "Ga", "Ga", "Ga", "Ga", "N", "N", "N", "N", "Ga", "Ga", "Si", "Si", "Ni", "Ni", "Ni", "Ni", "Si", "Si", "Si", "Si", "Ni", "Ni", "Ni", "Ni", "Si", "Si", "Si", "Si", "Ni", "Ni", "Ni", "Ni", "Si", "Si", "Si", "Si", "Ni", "Ni", "Ni", "Ni", "Si", "Si"], "cartesian_positions_angstrom": [[1.593, 5.04, -13.935], [-1.596, 4.909, -13.671], [0.137, 3.384, -13.226], [-0.14, 8.577, -13.226], [-0.215, 0.837, -12.497], [0.212, 6.03, -12.498], [-1.596, 2.762, -11.92], [-1.595, 7.767, -11.753], [-1.595, 6.047, -11.492], [1.593, 5.29, -10.462], [1.593, 3.297, -10.122], [-1.595, 3.426, -10.112], [-1.595, 5.262, -9.996], [0.093, 0.624, -9.193], [-0.094, 5.817, -9.194], [0.017, 2.626, -9.198], [-0.018, 7.82, -9.198], [-0.001, 3.229, -7.361], [0.0, 8.423, -7.361], [-0.002, 10.381, -7.348], [0.002, 5.187, -7.348], [1.594, 5.832, -6.45], [-1.595, 5.824, -6.427], [1.594, 7.787, -6.434], [-1.595, 7.777, -6.434], [1.594, 5.195, -4.594], [1.594, 3.239, -4.608], [-1.594, 5.192, -4.588], [-1.594, 3.235, -4.605], [0.0, 2.599, -3.682], [0.0, 0.642, -3.682], [0.0, 7.792, -3.682], [0.0, 5.836, -3.682], [0.0, 0.002, -1.841], [0.0, 8.433, -1.841], [0.0, 5.196, -1.841], [0.0, 3.239, -1.841], [1.594, 2.599, -0.92], [-1.594, 5.836, -0.92], [-1.594, 2.599, -0.92], [1.594, 5.836, -0.92], [-1.594, 5.196, 0.92], [-1.594, 3.239, 0.92], [1.594, 5.196, 0.92], [1.594, 3.239, 0.92], [0.0, 7.792, 1.841], [0.0, 5.836, 1.841], [0.0, 2.599, 1.841], [0.0, 0.642, 1.841], [0.0, 5.196, 3.682], [0.0, 3.239, 3.682], [0.0, 0.002, 3.682], [0.0, 8.433, 3.682], [-1.594, 2.6, 4.606], [1.594, 5.838, 4.595], [1.594, 2.6, 4.605], [-1.594, 5.837, 4.596], [-1.595, 5.194, 6.435], [1.593, 5.194, 6.434], [-1.595, 3.24, 6.44], [1.593, 3.24, 6.439], [-0.0, 5.841, 7.35], [-0.002, 0.647, 7.35], [-0.0, 2.604, 7.374], [-0.002, 7.798, 7.374], [-0.0, 5.201, 9.174], [-0.004, 10.395, 9.175], [-0.004, 8.439, 9.202], [0.001, 3.246, 9.202], [-1.597, 5.85, 10.12], [1.592, 5.863, 10.121], [-1.596, 2.69, 10.27], [1.593, 2.68, 10.278], [-1.598, 5.113, 11.747], [1.59, 5.156, 11.76], [0.023, 3.415, 12.336], [-0.033, 8.609, 12.336], [0.01, 0.73, 13.141], [-0.019, 5.924, 13.141], [1.589, 7.521, 13.625], [-1.599, 7.532, 13.661], [-0.006, 4.228, 14.583], [-0.005, 9.422, 14.583], [-1.599, 5.861, 15.238], [1.589, 5.868, 15.239], [-1.6, 3.246, 15.888], [1.589, 3.249, 15.898], [-0.004, 1.62, 16.571], [-0.006, 6.814, 16.571], [-1.6, 4.941, 17.404], [1.588, 4.939, 17.422], [-0.014, 3.317, 18.073], [0.002, 8.511, 18.073], [0.004, 0.718, 18.764], [-0.015, 5.912, 18.764], [1.588, 7.522, 19.424], [-1.6, 7.548, 19.407], [0.004, 4.22, 20.27], [-0.016, 9.414, 20.27], [-1.6, 5.854, 20.91], [1.588, 5.844, 20.956], [-1.6, 3.237, 21.584], [1.588, 3.276, 21.622], [-0.015, 1.624, 22.285], [0.002, 6.818, 22.285]]}}], "notes_on_the_results": {"known_limit": "This design's search didn't favour stoichiometric faces.", "notes": ["in cell 1 one or more of the contact's atoms have at least four N neighbours, as in their nitride, which the mixed layer's thickness can miss; the barrier is that of this reacted interface", "the chemical potentials given are in the middle of the range that the two crystals allow; the search could add or remove atoms at those, as if from a reservoir, and the interface energy includes what that gained; had the two crystals been their only source, with pure elements left over, the same cells would give about 1.1 J/m², or less if those elements reacted in turn", "at electron barriers under 0.29 eV the Fermi level is inside r²SCAN's own conduction band, whose electrons may hold the barrier up"]}, "run_times": ["structure search with the learned potential PET-MAD, 4 runs (96 to 112 atoms): 428 to 620 s each on 16 vCPUs (AMD EPYC).", "r²SCAN relaxation in our DFT code (105 atoms): 186 s on 16 vCPUs (AMD EPYC).", "r²SCAN single point in our DFT code (105 atoms): 637 s on 16 vCPUs (AMD EPYC)."]}